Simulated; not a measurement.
{"formula": "Sr3Ti2TaO9", "space_group": "P-3m1", "property": "magnetic moments under pressure", "method": {"name": "r²SCAN+U (U = 1.4 eV on Ti), from cells of slightly less and more volume with the shape and atoms relaxed, at 0 K", "program": "dft", "known_error": "In our tests of r²SCAN on three strongly magnetic metals, the net moment's fall with pressure was within 12% of the measured one in two of them, but three times too small in YFe₂, and in 29 crystals whose d ln m/d ln V was 1 or more, another meta-GGA found no magnetic order in half, and typically differed by a factor of two in the rest."}, "notes": ["The values leave out spin–orbit coupling.", "The remaining notes are on the crystal's structure and ground state.", "r²SCAN+U can choose the wrong magnetic order, or give one to a crystal that really has none."], "caution": "The crystal's structure or ground state is in some doubt; see the notes after the results.", "values": {"log_moment_slope_with_log_volume": 2.94, "hydrostatic_bulk_modulus_GPa": 182}, "structure": {"cell": {"a": 5.597, "c": 6.863}, "sites": [["Sr", "1a", 0, 0, 0], ["Sr", "2d", "1/3", "2/3", 0.3278], ["Ti", "2d", "1/3", "2/3", 0.8419], ["Ta", "1b", 0, 0, 0.5], ["O", "3e", 0.5, 0, 0], ["O", "6i", 0.1667, 0.8333, 0.6669]], "relaxed_in": "r²SCAN+U (U = 1.4 eV on Ti)", "starting_structure": "a guess, made by putting other elements into another crystal's structure, and relaxing or resizing it with learned potentials"}, "ground_state": {"method": "r²SCAN+U", "program": "dft", "energy_above_hull_meV_per_atom": 0, "magnetic_order": "antiferromagnetic"}, "notes_on_the_results": {"notes": ["With 2% less and more volume (steps of 0.02 in ln V), and the shape and atoms relaxed, in the same magnetic order, the pressure changes by +3.80 and −3.47 GPa, which is a bulk modulus of 182 GPa. Each 1% of volume changes a by 0.34% and c by 0.33%.", "The integral of the spin density's size, which is 0.07 μB per atom, changes by −6.11% when squeezed and by +5.66% when stretched, so d ln m/d ln V is 2.94.", "The remaining notes are on the crystal's structure and ground state.", "The Ti ions lie on a symmetry axis and, by a rough count from the net moment, may have their d level partly filled, and no run started from a Jahn–Teller distortion that alternates from ion to ion. So r²SCAN+U could have missed a gap that needs such a distortion, or an order of the orbitals or charges.", "The ground state's Fermi level lies about 0.4 eV above a gap of about 2.9 eV, with 2 electrons between them for every 30 atoms.", "The crystal comes out as a metal with its U, which suits insulators: a U favours moments, and an order of charges or orbitals that would open a gap can be missed."]}, "run_times": {"this_property": ["r²SCAN+U relaxation in a fixed cell, 5 runs (30 atoms, 243 k-points, spin-polarised): from 31 s (1 step) to 88 s (5 steps) on 16 vCPUs (AMD EPYC), summing to 4.9 min."]}}